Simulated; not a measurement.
{"formula": "CuSCN", "space_group": "P6_3mc", "property": "relaxed structure and formation energy", "method": {"name": "r²SCAN", "program": "dft", "known_error": "On compounds other than oxides and halides in our tests, it missed measured formation enthalpies by 0.06 eV per atom and volumes by 1.6% on average. Its competing phases and elements may have used any of our builds. Put on one zero, their energies agreed within 0.13 meV per atom in nine of ten, but about one magnetic run in fifty ended in another state."}, "notes": ["A learned potential took the relaxation's first steps, and DFT finished it. No distortion of lower symmetry was looked for, except any that an order of spins or orbitals brings, so the crystal may be unstable against one.", "The hull is built from a list of measured and predicted phases of these elements, in the same method. Most of those were relaxed by a learned potential and then loosely by DFT, which in a few left the potential's cell as it was.", "In our tests the cohesive energies of 22 transition metals missed by 0.4 eV per atom on average, and a compound carries its elements' errors in proportion.", "r²SCAN puts Cu's and Ag's filled d levels too high, so such a compound's gap is typically 0.6 to 1.1 eV too narrow, and can close."], "structure": {"cell": {"a": 3.789, "c": 10.915}, "sites": [["Cu", "2b", "1/3", "2/3", 0], ["C", "2b", "1/3", "2/3", 0.2793], ["N", "2b", "1/3", "2/3", 0.1726], ["S", "2b", "1/3", "2/3", 0.4315]], "relaxed_in": "r²SCAN", "before_relaxation": {"source": "a calculated one from the Materials Project", "space_group": "P6_3mc", "cell": {"a": 3.84, "c": 10.953}, "sites": [["Cu", "2b", "1/3", "2/3", 0], ["C", "2b", "1/3", "2/3", 0.2802], ["N", "2b", "1/3", "2/3", 0.1729], ["S", "2b", "1/3", "2/3", 0.432]]}}, "values": {"formation_energy_eV_per_atom": 0.135, "energy_above_hull_meV_per_atom": 286, "cohesive_energy_eV_per_atom": 4.68, "band_gap_eV": 2.17, "gap_is_direct": false, "least_direct_gap_eV": 2.67, "density_g_per_cm3": 2.98, "volume_Å3_per_atom": 16.96, "magnetic_order": "none", "dimensions_of_bonding": 3, "is_polar": true, "nearest_neighbours_Å": {"C–N": 1.16, "C–S": 1.66, "Cu–N": 1.88}, "neighbours": {"Cu": "1 N at 1.88 Å and 3 S at 2.31 Å [CuNS₃ tetrahedron]", "C": "1 N at 1.16 Å and 1 S at 1.66 Å (N–C–S 180°)", "N": "1 C at 1.16 Å and 1 Cu at 1.88 Å (C–N–Cu 180°)", "S": "1 C at 1.66 Å and 3 Cu at 2.31 Å"}, "shortest_distances_of_other_pairs_Å": {"Cu–Cu": 3.79}, "lowest_mixture_of_other_formulas": [{"formula": "CuS", "space_group": "R-3m", "share_of_atoms": 0.5, "formation_energy_eV_per_atom": -0.293, "structure_is_from": "our own calculations"}, {"formula": "N2", "space_group": "Pa-3", "share_of_atoms": 0.25, "formation_energy_eV_per_atom": -0.016, "structure_is_from": "the Materials Project"}, {"formula": "C", "share_of_atoms": 0.25}], "energy_above_that_mixture_meV_per_atom": 286}, "measured": ["Measured: band gap 3.6 eV.", "Measured on CuSCN (phase not stated): density 2843 kg/m³ (298 K).", "Measured on CuSCN (phase not stated): density 2.84 g/cm³.", "Measured on CuSCN (rhombohedral beta-CuSCN, R3m): smallest direct gap 3.84 eV (film, UV-vis absorption).", "Measured on CuCSN (Pbca): volume 16.53 Å³/atom (diffraction)."], "notes_on_the_results": {"notes": ["Through its 1 N and 3 S, Cu shares corners with 6 Cu (Cu–S–Cu 110°). That count leaves out C.", "The formation energy is relative to fcc Cu, graphite, N₂ molecules and orthorhombic S₈.", "The CuS in the mixture lies 8 meV per atom below a measured form, which is in space group P6_3/mmc (COD 9009723).", "Another structure of this formula, one from the Materials Project in space group R3m, is level with the crystal, and has nearly the same volume.", "The relaxed crystal is itself among the listed phases, one from the Materials Project, and the Materials Project or the COD lists a sample in its space group.", "No moments survive from a start with parallel spins.", "The band gap is indirect, from Γ to K. The least direct gap lies at Γ."]}, "run_times": {"relaxation_and_ground_state": ["r²SCAN single point, 2 runs (8 atoms): 13 s (108 k-points, spin-polarised) and 15 s (400 k-points) on 4 vCPUs (Intel Xeon Platinum 8488C).", "r²SCAN relaxation (8 atoms, 108 k-points, 5 steps): 7 s on 4 vCPUs (Intel Xeon 6975P-C).", "r²SCAN single point with band energies, 2 runs (8 atoms, 108 k-points): 7 s (bands at 64 k-points) and 10 s (bands at 20 k-points) on 4 vCPUs (Intel Xeon).", "Together these used 3.5 vCPU-minutes."]}}